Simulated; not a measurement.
{"formula": "SrCuZnSi2", "space_group": "I-4m2", "property": "orbital make-up of the electronic states", "method": {"name": "r²SCAN, with Löwdin's projections of the states", "program": "our DFT code", "known_error": "In our tests on 61 crystals, our DFT code and VASP agreed within 0.05 eV on a centre and 1 point on a share nine times in ten, but another choice of orbitals often changes a share by 10 to 60% of itself, and typically moves a centre by 0.1 eV, or by 0.3 for an early metal's d and 0.7 for a metal's p."}, "notes": ["Our DFT code projects the states on free atoms' orbitals, made orthogonal by Löwdin's method, and our own script averages over energy, so counts and shares are approximate.", "A shell's centre is the mean energy of the middle 80% of its filled states, over all its element's atoms, and its marks are the means around their 10% and 90% points. Its count includes its share of the bonds, so a formally empty shell has one too.", "In our tests against measurement (in arXiv:1505.05245 and arXiv:2007.11150), r²SCAN put the d states of Zn and Cd 1.6 to 3.2 eV too high.", "Energies are from the Fermi level, and states are counted down to −12 eV, or −17 for Zn 3d and Si 3p. A shell may have gaps between its marks, so its centre is a mean and needn't be a level. Weight in a distant band can pull a mark far out, and the centre too.", "Densities of states are of both spins, and are converged to about 5%, except beside narrow peaks and in dips. Those at the Fermi level are averaged over about 0.1 eV, so beside a steep edge they take in its tail.", "The rest of the states lies in shells that aren't named, such as most elements' outer s, or in no orbital, as between the atoms. Most metals' empty p shells aren't projected on, so their neighbours' counts and shares take in part of that weight.", "The empty d shell of Sr is projected on for the shares, and not for the counts.", "The d shell of Sr is wide enough to take in part of the neighbours' states, so its weight at the Fermi level can be too high."], "values": {"filled_shells": {"Cu 3d": {"electrons_per_atom": 9.7, "centre_eV": -3.34, "lower_mark_eV": -4.0, "upper_mark_eV": -2.2}, "Zn 3d": {"electrons_per_atom": 9.9, "centre_eV": -7.76, "lower_mark_eV": -8.1, "upper_mark_eV": -7.3}, "Si 3p": {"electrons_per_atom": 3.7, "centre_eV": -2.99, "lower_mark_eV": -6.6, "upper_mark_eV": -0.8}}, "states_at_the_fermi_level_per_eV_per_atom": 0.24, "mean_states_per_eV_per_atom_in_ranges_from_the_fermi_level": {"−1.5 to 0 eV": 0.37, "−0.3 to 0 eV": 0.26, "0 to 0.3 eV": 0.22, "0 to 1.5 eV": 0.19}, "shares_at_the_fermi_level_percent": {"Si 3p": 51, "Sr 4d": 23, "Cu 3d": 9, "Zn 3d": 1, "the rest": 15}, "states_at_the_fermi_level_per_eV_per_atom_of_its_element": {"Sr 4d": 0.28, "Cu 3d": 0.1, "Zn 3d": 0.013, "Si 3p": 0.31}}, "structure": {"cell": {"a": 4.199, "c": 10.197}, "sites": [["Sr", "2a", 0, 0, 0], ["Cu", "2c", 0, 0.5, 0.25], ["Zn", "2d", 0, 0.5, 0.75], ["Si", "4e", 0, 0, 0.3816]], "relaxed_in": "r²SCAN", "starting_structure": "a calculated one from the Alexandria database"}, "ground_state": {"method": "r²SCAN", "program": "our DFT code", "energy_above_hull_meV_per_atom": 0, "magnetic_order": "none"}, "notes_on_the_results": {"notes": ["Within 1.5 eV of the Fermi level the density of states, per eV and atom and averaged over about 0.1 eV, is highest (0.62) at the lower end of that range. Within 1.5 eV of the Fermi level it is lowest (0.13) at +0.70 eV."]}, "run_times": {"this_property": ["Our DFT code, r²SCAN single point with density of states, 2 runs (5 atoms, 9×9×9 k-mesh, 17×17×17 k-mesh for the density of states): 37 to 47 s each on 4 vCPUs (AMD EPYC).", "Of these, the runs added for the analysis of the shells (methods run: r²SCAN) used 2.5 vCPU-minutes.", "Of these, the runs added for the analysis of the Fermi level (methods run: r²SCAN) used 3.1 vCPU-minutes.", "A calculation may also rest on runs that weren't added for it."]}}